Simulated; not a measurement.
{"formula": "Rb4SrCd3F12", "space_group": "Im-3m", "property": "refractive index and optical absorption", "method": {"name": "r²SCAN by independent particles, moved to HSE06's gap, without excitons, local fields, phonons or spin–orbit coupling", "program": "dft", "known_error": "In our tests on 54 crystals with direct gaps over 1.2 eV, it missed the refractive index measured below the gap by 3% on average, while Abbe numbers were about a quarter too high, and absorption near the edge was often only half the measured."}, "notes": ["The onsets rest on HSE06's gap, which is too narrow in such halides, and leave out excitons, which lower a real edge and so take back part of that error. In our tests on five, that gap lay from 1.5 eV under the measured edge of absorption to 0.3 above it.", "The remaining notes are on the crystal's structure and ground state.", "The gap of a halide in r²SCAN is typically 25 to 35% too narrow, by our tests."], "structure": {"cell": {"a": 8.983}, "sites": [["Rb", "8c", 0.25, 0.25, 0.25], ["Sr", "2a", 0, 0, 0], ["Cd", "6b", 0, 0.5, 0.5], ["F", "12d", 0.25, 0, 0.5], ["F", "12e", 0.259, 0, 0]], "relaxed_in": "r²SCAN", "starting_structure": "a calculated one from the Alexandria database"}, "values": {"refractive_index_at_long_wavelengths": 1.47, "electronic_permittivity": 2.18, "refractive_index_at_589_nm": 1.48, "abbe_number": 79, "onset_of_direct_absorption_at_1_per_μm_eV": 7.26, "onset_above_band_gap_eV": 1.49, "onset_of_direct_absorption_at_10_per_μm_eV": 7.49, "direct_absorption_at_589_nm_per_μm": 0, "efficiency_of_an_ideal_solar_cell_0.5_μm_thick_by_direct_absorption_percent": 0.0}, "ground_state": {"method": "r²SCAN", "program": "dft", "energy_above_hull_meV_per_atom": 27, "magnetic_order": "none"}, "notes_on_the_results": {"notes": ["Every transition is moved up by 1.25 eV, which makes the least direct gap 5.77 eV, as in HSE06. That is also its band gap. The calculated cell is nearly 4 copies of a smaller one, whose bands it folds together, so the least direct gap here may be an indirect gap of that smaller cell.", "The transition across r²SCAN's least direct gap, at Γ in this cell's folded zone, is forbidden or nearly so: its Kane energy 2|p|²/m is under 0.01 eV. The first transition at that point whose mean Kane energy is 1 eV or more lies 1.50 eV higher.", "Direct absorption that is under 1 per μm, but can still matter in a thick piece, begins at the least direct gap of 5.77 eV.", "Up to 13 eV, the mean ε₂, smoothed by 0.1 eV, has peaks of 1.1 at 8.5 eV, 0.95 at 10.4 eV and 1.7 at 12.0 eV."]}, "run_times": {"this_property": ["HSE06 single point with band energies (20 atoms, 3×3×3 k-mesh, bands at 2 k-points): 38 s on 16 vCPUs (Intel Xeon).", "r²SCAN single point with independent-particle optics (20 atoms, 4×4×4 k-mesh, 172 bands, k·p interpolation between the k-points): 81 s on 4 vCPUs (Intel Xeon).", "r²SCAN single point with independent-particle optics (20 atoms, 4×4×4 k-mesh, 1 k-point for the optics, 48 empty bands): 26 s on 4 vCPUs (Intel Xeon).", "Together these used 17 vCPU-minutes."]}}